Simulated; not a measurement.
{"formula": "RbCuScSe3", "space_group": "P2_1/m", "property": "relaxed structure and formation energy", "method": {"name": "r²SCAN+rVV10", "program": "dft"}, "notes": ["A learned potential took the relaxation's first steps, and DFT finished it. No distortion of lower symmetry was looked for, except any that an order of spins or orbitals brings, so the crystal may be unstable against one.", "The hull is built from a list of measured and predicted phases of these elements, in the same method. Most of those were relaxed by a learned potential and then loosely by DFT, which in a few left the potential's cell as it was.", "In our tests the cohesive energies of 22 transition metals missed by 0.4 eV per atom on average, and a compound carries its elements' errors in proportion.", "The states at the Fermi level are averaged over about 0.1 eV.", "A label such as Se1 counts that element's sites, in the structure's order.", "The formation energy is relative to bcc Rb, fcc Cu, hcp Sc (ferromagnetic in r²SCAN+rVV10, unlike the real metal; the moments lower that metal by about 40 meV per Sc atom) and trigonal Se.", "Our list of phases has no other structure of this formula, so none was compared."], "values": {"formation_energy_eV_per_atom": -1.296, "energy_above_hull_meV_per_atom": 20, "cohesive_energy_eV_per_atom": 4.18, "band_gap_eV": 0.0, "states_at_fermi_level_per_eV_per_atom": 0.44, "unenhanced_sommerfeld_coefficient_mJ_per_K2_per_mol_of_atoms": 1.03, "density_g_per_cm3": 4.61, "volume_Å3_per_atom": 25.89, "magnetic_order": "none", "dimensions_of_bonding": 3, "is_polar": false, "nearest_neighbours_Å": {"Cu–Se": 2.4, "Sc–Se": 2.68, "Rb–Se": 3.39}, "neighbours": {"Rb": "7 Se at 3.39 to 3.49 Å", "Cu": "4 Se (1 at 2.40, 2 at 2.42 and 1 at 2.43 Å), 2 Cu at 2.69 Å and 2 Sc at 3.23 Å [CuSe₄ tetrahedron, angles 105 to 113°]", "Sc": "6 Se at 2.68 to 2.78 Å and 2 Cu at 3.23 Å [ScSe₆ octahedron, angles 85 to 93°]", "Se1": "1 Cu at 2.40 Å, 2 Sc at 2.69 Å and 3 Rb (2 at 3.43 and 1 at 3.45 Å)", "Se2": "3 Sc (1 at 2.68 and 2 at 2.71 Å) and 2 Rb at 3.39 Å", "Se3": "3 Cu (2 at 2.42 and 1 at 2.43 Å), 1 Sc at 2.78 Å and 2 Rb at 3.49 Å"}, "shortest_distances_of_other_pairs_Å": {"Sc–Sc": 3.8, "Rb–Rb": 3.84}, "lowest_mixture_of_other_formulas": [{"formula": "RbSc3Se5", "space_group": "C2/m", "share_of_atoms": 0.409, "formation_energy_eV_per_atom": -1.951, "structure_is_by_analogy": true}, {"formula": "RbCu2Se2", "space_group": "I4/mmm", "share_of_atoms": 0.379, "formation_energy_eV_per_atom": -0.65, "structure_is_by_analogy": true}, {"formula": "RbScSe2", "space_group": "R-3m", "share_of_atoms": 0.121, "formation_energy_eV_per_atom": -1.867, "structure_is_by_analogy": true}, {"formula": "RbCuSe4", "space_group": "P2_12_12_1", "share_of_atoms": 0.091, "formation_energy_eV_per_atom": -0.491, "structure_is_from": "the Materials Project"}], "energy_above_that_mixture_meV_per_atom": 20}, "structure": {"cell": {"a": 9.147, "b": 3.845, "c": 9.649, "beta": 113.74}, "sites": [["Rb", "2e", 0.2177, 0.25, 0.2451], ["Cu", "2e", 0.0804, 0.25, 0.599], ["Sc", "2e", 0.675, 0.25, 0.1423], ["Se", "2e", 0.1206, 0.25, 0.8602], ["Se", "2e", 0.5252, 0.25, 0.8402], ["Se", "2e", 0.7924, 0.25, 0.4569]], "relaxed_in": "r²SCAN+rVV10", "before_relaxation": {"source": "a calculated one from the Alexandria database", "space_group": "P2_1/m", "cell": {"a": 9.298, "b": 3.9, "c": 9.876, "beta": 114.81}, "sites": [["Rb", "2e", 0.2176, 0.25, 0.2428], ["Cu", "2e", 0.0824, 0.25, 0.599], ["Sc", "2e", 0.674, 0.25, 0.1434], ["Se", "2e", 0.124, 0.25, 0.858], ["Se", "2e", 0.5256, 0.25, 0.8432], ["Se", "2e", 0.7922, 0.25, 0.4563]]}}, "notes_on_the_results": {"notes": ["Through its 4 Se, Cu shares edges with 2 Cu and 2 Sc, and corners with 2 Cu (Cu–Se–Cu 105°) and 1 Sc. Through its 6 Se, Sc shares edges with 2 Cu and 4 Sc, and a corner with 1 Cu. That count leaves out Rb.", "No lower state came from starting with parallel or opposed spins."], "on_the_method": {"known_error": "On compounds with a large volume per atom in our tests, it missed measured formation enthalpies by 0.06 eV per atom and volumes by 1.7% on average. Its competing phases and elements may have used any of our builds. Put on one zero, their energies agreed within 0.13 meV per atom in nine of ten, but about one magnetic run in fifty ended in another state."}}, "run_times": {"relaxation_and_ground_state": ["The learned potential PET-MAD, first guess at the structure, which DFT may not use (12 atoms): 10 s on 4 vCPUs (AMD EPYC).", "r²SCAN+rVV10 single point (12 atoms, 32 k-points, spin-polarised): 27 s on 4 vCPUs (AMD EPYC).", "r²SCAN+rVV10 single point, 10 runs: from 5 s (12 atoms, 120 k-points, light settings) to 33 s (24 atoms, 60 k-points, spin-polarised, light settings) on 16 vCPUs, summing to 2.6 min.", "r²SCAN+rVV10 relaxation, 2 runs (12 atoms): 14 s (120 k-points, 7 steps) and 25 s (280 k-points, 4 steps) on 16 vCPUs (AMD EPYC).", "r²SCAN+rVV10 single point with band energies (12 atoms, 144 k-points, bands at 234 k-points): 28 s on 16 vCPUs (Intel Xeon).", "Together these used 62 vCPU-minutes."]}}